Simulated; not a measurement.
{"material": "amorphous Si₁O₁.₇₁N₀.₁₉ on Ge", "family": "amorphous insulators on silicon, germanium and other cubic channels", "design": {"channel": "Ge", "host": "Si", "guest": null, "share": 0.4, "nitrogen": 0.1}, "what": "band alignment of amorphous Si₁O₁.₇₁N₀.₁₉ and Ge(001), as the mean of 10 stacks", "method": "A stack is periodic, with two abrupt interfaces on Ge(001), and has no native oxide, interlayer, hydrogen or fixed charge. The insulator has just enough extra anions to take the electrons of the faces' cut bonds. The insulator was melted and quenched between the faces by the learned potential PET-MAD, with every mass set to 25 u, under restraints that keep the channel whole, its back bonds free of anions, the anions apart and the film unpolarised. Then r²SCAN relaxed it for up to about eight steps at one k-point, with the channel's inner planes held, and lined up the two sides by the potentials at their atoms. The insulator's edges are medians over 6 cells of the glass alone, which PET-MAD quenched and r²SCAN relaxed. They are from PBE0 with 1/ε∞ of exact exchange, in one snapshot of PET-MAD's zero-point and 300 K vibrations. The channel's edges are HSE06's at r²SCAN's lattice, with the valence edge raised as spin–orbit coupling raises r²SCAN's. The code is our DFT code, but for the channel's lattice and spin–orbit shift and the glass's ε∞, which are VASP's. The optical permittivity is from r²SCAN in VASP.", "check_against_measurements": {"summary": "This method failed its check, against internal photoemission from one group on 12 channels and photoemission from seven groups on silicon. Between channels, a change in the insulator's conduction edge over the channel's valence edge was 0.68 eV off (root mean square), where 0.5 was allowed and predicting no change gives 0.70. A change of insulator was 0.69 eV off for electrons, against 0.64, and 0.87 for holes, against 0.92. Without silica, both were about twice as far off as predicting no change. Against internal photoemission, the conduction edges of insulators other than silica lay 0.5 eV too low on silicon, on average, and 0.5 eV too high on germanium. Barriers for holes were 0.7 eV too high on average, and Al₂O₃'s and HfO₂'s on silicon 0.9 to 2.3 eV too high. Nine of the alloy channels weren't compared, SiGe among them. The channel's gap, which the barrier for electrons subtracts, is unchecked, as are the density, the permittivity and the bonds.", "properties": {}}, "caveats": ["The potential feels no long-range field, and it sets where the ions near the interface end up, and so the interface's dipole. Melting eight pairs again in r²SCAN moved their mean barriers by up to 0.7 eV, and the standard errors leave that out.", "A stack has a gap if r²SCAN gives it over 0.3 eV at its one k-point. The others are averaged in, and the mean is unsound if they are the majority.", "By our own rule, a cell is partly crystallised if its cations' strongest Bragg peak is over half a perfect crystal's. Glassy ones have 0.15 to 0.4 of it, and some lie between.", "The hybrid's gaps of these glasses can miss those of real films by about 2 eV either way. Silica's is 9.9 eV against a measured 8.9 (Afanas'ev and Stesmans, 2000)."], "percent_of_stacks_with_a_gap": 40.0, "channel_gap_ev": 0.618, "values": {"electron_barrier_ev": null, "hole_barrier_ev": null, "insulator_gap_ev": 8.546, "density_g_cm3": 2.292, "optical_permittivity": 2.27}, "standard_errors_of_sampling": {"electron_barrier_ev": 0.155, "hole_barrier_ev": 0.221, "insulator_gap_ev": 0.257, "density_g_cm3": 0.049, "optical_permittivity": 0.028}, "standard_deviation_between_stacks_ev": 0.412, "with_the_glass_edges_from": {"r2scan": {"electron_barrier_ev": null, "hole_barrier_ev": null}, "hse06": {"electron_barrier_ev": null, "hole_barrier_ev": null}, "dielectric_dependent_pbe0_at_rest": {"electron_barrier_ev": null, "hole_barrier_ev": null}}, "partly_crystallised_but_counted_with_the_rest": {"stacks": "0 of 10", "cells_of_the_glass": "0 of 6"}, "definitions": "The barrier for holes is the channel's valence edge less the insulator's, and that for electrons is the insulator's conduction edge less the channel's. By our own rule, the glass's valence edge passes over one filled level for every 20 anions, which in oxides usually puts it 0.2 to 0.7 eV under the highest, and with nitrogen can put it further. Its conduction edge passes over up to as many empty levels that are spread over fewer than ten atoms.", "notes_on_the_results": {"why_null": "Most of this design's stacks have no gap, so charge can cross their interfaces and pin the line-up. The mean barriers are left null, as are those of each stack with no gap."}, "run_times": ["r²SCAN and HSE06 on the channel's crystal in our DFT code (8 atoms): 44 s on 16 vCPUs (Intel Xeon).", "melt, quench and vibrations of the glass with PET-MAD, 6 runs (119 atoms): 1,652 to 2,579 s each on 4 vCPUs (AMD EPYC).", "r²SCAN relaxation of the glass in our DFT code, 6 runs (119 atoms): 101 to 241 s each on 16 vCPUs (AMD EPYC, Intel Xeon).", "levels of the glass in our DFT code, once with HSE06 and twice with dielectric-dependent PBE0, 6 runs (119 atoms): 208 to 285 s each on 16 vCPUs (AMD EPYC).", "melt and quench of the insulator on the channel with PET-MAD, 10 runs (248 atoms): 564 to 1,825 s each on 16 vCPUs (AMD EPYC, Intel Xeon).", "r²SCAN relaxation of the stack in our DFT code, 10 runs (248 atoms): 279 to 970 s each on 16 vCPUs (AMD EPYC, Intel Xeon)."]}